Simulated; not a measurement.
{"formula": "BN", "space_group": "P6_3/mmc", "property": "point defect", "of": {"defect": "interstitial Cr"}, "method": {"name": "DD-RSH-CAM supercell at one k-point, with the atoms relaxed from where r²SCAN+rVV10 left them after a search in PBEsol, and corrected for its size", "program": "VASP 6.6.1, with our DFT code for the band gap and the permittivities, and pydefect 0.10.1 for the correction", "known_error": "Only four levels of V to Ni in semiconductors were checked, which were 0.5 eV from measured ones on average and up to 1.2; those tests had no relaxation in the hybrid. This method failed a later check on impurities of many sorts, though it would have passed without the cases in Ge. It missed 6 of 24 measured levels, and we allowed at most a fifth. With each missed one put at a band edge, it was off by 19% of the gap on average, and a guess of mid-gap by 28%. That leaves out 82 more, which it hadn't settled or hadn't been run for. Of the 17 in hosts other than Ge it missed 3, and was off by 14%, against that guess's 25%."}, "notes": ["Charges from +4 to −2 were calculated, in a supercell of 96 atoms whose images lie 9.9 Å apart. There, at one mean-value k-point, away from Γ, VASP relaxed 23 defect structures with PBEsol, and then, with r²SCAN+rVV10, the best at each charge that the defect held. A relaxation stops, often at its first step in the second functional, once it is predicted to gain under 4 meV more in the first or 8 meV in the second, and that gain is counted. One that runs out of steps may have up to 50 meV left. The size correction (after Kumagai and Oba) uses a static permittivity of 3.2 to 6.3 by axis.", "Only its likeliest places were calculated, so a lower one may have been missed. Only the nearest neighbours are listed, so longer bonds may be left out.", "The remaining notes are on the crystal's structure and ground state.", "The gap in r²SCAN+rVV10 is typically 20 to 30% too narrow, by our tests."], "caution": "Some of these results are doubtful; see the notes after them.", "values": {"stable_charges": null, "transition_levels": null}, "structure": {"cell": {"a": 2.501, "c": 6.526}, "sites": [["B", "2c", "1/3", "2/3", 0.25], ["N", "2d", "1/3", "2/3", 0.75]], "relaxed_in": "r²SCAN+rVV10", "starting_structure": "a measured one from the Crystallography Open Database"}, "ground_state": {"method": "r²SCAN+rVV10", "program": "our DFT code", "energy_above_hull_meV_per_atom": 0, "magnetic_order": "none"}, "notes_on_the_results": {"notes": ["The defect's levels aren't settled, since at a charge of −2 the whole cell rearranged. Started from the same rearrangement, the perfect supercell gains nothing that matters in PBEsol, so the rearrangement is the defect's own, and reaches too far for this cell. The study goes on without counting those runs of the defect, so none of the numbers below is settled. That leaves no calculated state at a charge of −2, though one there may be stable. It may lie far lower, so any formation energy below may be far too high, and any charge beyond those that were calculated is a guess.", "VASP then relaxed the perfect cell and six of the defect's structures in DD-RSH-CAM, on the same lattice but without dispersion forces. The perfect cell's atoms hardly moved. The valence-band top is the perfect cell's highest level, moved by r²SCAN's step from its k-point to the true top, and the gap of 6.7 eV is DD-RSH-CAM's by our DFT code. DD-RSH-CAM's share of exact exchange falls from 100% at short range to 26% at long range, which is the inverse of the crystal's electronic permittivity, and is half way between at 0.3 Å.", "As the Fermi level rises through the gap, the defect's charge goes from +2 to +1, then 0, then −1. (+2/+1) lies 3.93 eV above the valence-band top and 2.81 eV below the conduction-band bottom. (+1/0) lies 4.52 eV above the valence-band top and 2.21 eV below the conduction-band bottom. (0/−1) lies 5.60 eV above the valence-band top and 1.14 eV below the conduction-band bottom.", "Counting from the valence-band top, the study from r²SCAN+rVV10's energies, in HSE06's gap of 5.5 eV, has (+2/+1) at 1.82 eV; (+1/0) at 3.23 eV; (0/−1) at 5.32 eV. That puts (+2/+1) 3.70 eV, (+1/0) 2.29 eV and (0/−1) 0.20 eV below HSE06's conduction-band bottom.", "At a charge of +2, with four unpaired electrons and 95% of the atoms' spin on one Cr, it has 6 N at 2.21 to 2.40 Å and 6 B at 2.35 to 2.43 Å. At a charge of +1, with one unpaired electron and 90% of the atoms' spin on one Cr, it has 6 N at 2.21 Å and 6 B at 2.26 Å. At a charge of 0, it has 6 B at 2.20 Å and 6 N at 2.20 Å. At a charge of −1, with three unpaired electrons and 80% of the atoms' spin on one Cr, it has 6 B at 2.26 to 2.33 Å and 6 N at 2.31 to 2.38 Å.", "The defect's own relaxation in DD-RSH-CAM gained 0.02 eV at +3, 0.03 eV at +2, 0.02 eV at +1, 0.01 eV at 0 and 0.13 eV at −1.", "At a charge of 0 the defect can capture a hole from the valence-band top, which frees 4.52 eV. Its luminescence isn't settled, since its levels aren't, so these numbers are only for information. The atoms then move, by 0.8 amu^½ Å in mass-weighted distance, and give 0.40 eV to phonons, so the emission peaks at 4.13 eV. Of that relaxation, 0.14 eV is the correction for the cell's size, mostly for the ions' polarisation beyond it. The motion and its forces are only those within the cell. By the forces that set off that motion, the phonons' mean energy is 132 meV, and so the Huang–Rhys factor is 3.0. That makes the band 0.54 eV wide at half its height in the cold, and 0.54 eV at 300 K. The two states' parabolas cross 10.7 eV up, which is the classical barrier to capture without light. Any error in DD-RSH-CAM's gap passes into these energies.", "At a charge of −1 and −2 at least one starting structure didn't settle, or rearranged the whole cell, and is left out. Where Cr has a partly filled d or f shell, its levels are less sure, since its starting structures and spins come from semilocal functionals, and a hybrid too can misplace such a shell.", "These further numbers aren't settled. A state at a charge of −2 isn't counted, since the whole cell rearranged before the hybrid's own relaxation. If it is counted, then by DD-RSH-CAM's own states, at +3, +2, +1, 0, −1 and −2, the uncounted state at a charge of −2 misses being stable by 1.12 eV.", "No functional gave this defect settled charges or levels, so there are none to compare.", "Across a series of dopants between the atoms in this crystal, r²SCAN+rVV10, HSE06 and DD-RSH-CAM agree on the trend of the levels that all three give as values. Among 7 dopants, 41 pairs of those levels have the same charges and lie at least 5% of the gap apart in some functional, and all three put 41 of these pairs in the same order. That leaves out any level that one of them doesn't settle, on which they may agree less. On whether a dopant can turn positive, negative, both or neither anywhere in the gap, they agree for 7 of the 7 whose stable charges all three give."]}, "run_times": {"this_property": ["Our DFT code, r²SCAN DFPT permittivity and Born charges with their ground state (4 atoms, 324 k-points, further k-points of its own for the field's response): 16 s on 4 vCPUs (Intel Xeon).", "Our DFT code, RPA@r²SCAN dielectric matrix at one q-point with its ground state (4 atoms, 18 k-points, 317 empty bands, 150 eV screening cutoff): 2 s on 4 vCPUs (AMD EPYC).", "Our DFT code, DD-RSH-CAM single point (4 atoms, 192 k-points): 3 s on 16 vCPUs (AMD EPYC).", "Our DFT code, DD-RSH-CAM's screened stand-in single point with band energies (4 atoms, 192 k-points, bands at 6 k-points): 11 s on 16 vCPUs (AMD EPYC).", "Our DFT code, r²SCAN single point, 2 runs (4 atoms): 3 s (324 k-points) and 7 s (1,350 k-points) on 4 vCPUs.", "Our DFT code, r²SCAN single point with band energies, 4 runs (4 atoms): from 2 s (720 k-points, bands at 4 k-points) to 4 s (324 k-points, bands at 140 k-points) on 4 vCPUs, summing to 12 s.", "Our DFT code, HSE06 single point with band energies (4 atoms, 192 k-points, bands at 6 k-points): 12 s on 16 vCPUs (AMD EPYC).", "Our DFT code, r²SCAN DFPT Γ-point phonons, permittivity and Born charges with their ground state (4 atoms, 324 k-points, further k-points of its own for the field's response): 8 s on 4 vCPUs (Intel Xeon 6975P-C).", "pydefect, finite-size charge corrections, 38 runs: 2 to 4 s each on 4 vCPUs (AMD EPYC), summing to 1.9 min.", "Its runs, timed or not, include those on the perfect crystal, and the semilocal search for the defect's structures."]}}